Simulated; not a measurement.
{"formula": "Rh2TaGa", "space_group": "I4/mmm", "property": "orbital make-up of the electronic states", "method": {"name": "r²SCAN, with Löwdin's projections of the states", "program": "our DFT code", "known_error": "In our tests on 61 crystals, our DFT code and VASP agreed within 0.05 eV on a centre and 1 point on a share nine times in ten, but another choice of orbitals often changes a share by 10 to 60% of itself, and typically moves a centre by 0.1 eV, or by 0.3 for an early metal's d and 0.7 for a metal's p."}, "notes": ["Our DFT code projects the states on free atoms' orbitals, made orthogonal by Löwdin's method, and our own script averages over energy, so counts and shares are approximate.", "A shell's centre is the mean energy of the middle 80% of its filled states, over all its element's atoms, and its marks are the means around their 10% and 90% points. Its count includes its share of the bonds, so a formally empty shell has one too.", "Energies are from the Fermi level, and states are counted down to −12 eV, or −17 for Ta 5d, Ga 4s and Ga 4p. A shell may have gaps between its marks, so its centre is a mean and needn't be a level. Weight in a distant band can pull a mark far out, and the centre too.", "Densities of states are of both spins, and are converged to about 5%, except beside narrow peaks and in dips. Those at the Fermi level are averaged over about 0.1 eV, so beside a steep edge they take in its tail.", "The rest of the states lies in shells that aren't named, such as most elements' outer s, or in no orbital, as between the atoms. Most metals' empty p shells aren't projected on, so their neighbours' counts and shares take in part of that weight.", "These states are calculated without spin–orbit coupling, which would split Ta 5d."], "structure": {"cell": {"a": 4.004, "c": 7.315}, "sites": [["Rh", "4d", 0, 0.5, 0.25], ["Ta", "2a", 0, 0, 0], ["Ga", "2b", 0, 0, 0.5]], "relaxed_in": "r²SCAN", "starting_structure": "a calculated one from the Open Quantum Materials Database"}, "values": {"filled_shells": {"Rh 4d": {"electrons_per_atom": 8.3, "centre_eV": -3.52, "lower_mark_eV": -5.5, "upper_mark_eV": -1.7}, "Ta 5d": {"electrons_per_atom": 3.8, "centre_eV": -3.69, "lower_mark_eV": -6.4, "upper_mark_eV": -1.1}, "Ga 4s": {"electrons_per_atom": 1.1, "centre_eV": -7.97, "lower_mark_eV": -9.6, "upper_mark_eV": -2.6}, "Ga 4p": {"electrons_per_atom": 2.4, "centre_eV": -4.21, "lower_mark_eV": -6.6, "upper_mark_eV": -1.2}}, "states_at_the_fermi_level_per_eV_per_atom": 0.28, "mean_states_per_eV_per_atom_in_ranges_from_the_fermi_level": {"−1.5 to 0 eV": 0.33, "−0.3 to 0 eV": 0.17, "0 to 0.3 eV": 0.54, "0 to 1.5 eV": 0.8}, "shares_at_the_fermi_level_percent": {"Rh 4d": 45, "Ta 5d": 39, "Ga 4p": 12, "the rest": 4}, "states_at_the_fermi_level_per_eV_per_atom_of_its_element": {"Rh 4d": 0.26, "Ta 5d": 0.44, "Ga 4s": 0.003, "Ga 4p": 0.14}}, "ground_state": {"method": "r²SCAN", "program": "our DFT code", "energy_above_hull_meV_per_atom": 0, "magnetic_order": "none"}, "notes_on_the_results": {"notes": ["Within 1.5 eV of the Fermi level the density of states, per eV and atom and averaged over about 0.1 eV, is highest (1.42) at +1.25 eV. Within 1.5 eV of the Fermi level it is lowest (0.16) at −0.15 eV."]}, "run_times": {"this_property": ["Our DFT code, r²SCAN single point with density of states (4 atoms, 10×10×10 k-mesh, 19×19×19 k-mesh for the density of states): 24 s on 4 vCPUs (AMD EPYC)."]}}